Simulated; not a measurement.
{"formula": "MnFe3Cr2(PO4)6", "space_group": "P1", "property": "Bader charges", "method": {"name": "r²SCAN+U (U = 1.7 eV on Mn, 2.5 eV on Fe and 1 eV on Cr), with Bader's analysis of the density", "program": "our DFT code", "known_error": "In our tests on over 100 crystals, our DFT code's and VASP's mean charges of an element differed by 0.01 e in the median, and by about 0.3 e at most, in perchlorates, where our DFT code's match a calculation with all the electrons."}, "notes": ["Sites are numbered by element in the order of the structure's list, and are given only where an element's atoms differ by 0.05 e or more.", "A Bader charge is not an oxidation state: in a salt it's usually smaller, and in an alloy it also counts how the atoms share the space.", "Our own script averages the atoms' charges, and gives any maximum of the density on a bond between two like atoms of a non-metal or metalloid to those atoms.", "The remaining notes are on the crystal's structure and ground state.", "In our tests on oxides, the gap in r²SCAN with a U missed measured ones by 0.5 eV on average, and was about as often too wide as too narrow.", "r²SCAN+U can choose the wrong magnetic order, or give one to a crystal that really has none.", "With a U, an order of the d orbitals can distort a crystal far more than it really does."], "caution": "The crystal's structure or ground state is in some doubt; see the notes after the results.", "values": {"mean_charges_e": {"Mn": 1.97, "Fe": 2.04, "Cr": 2.0, "P": 3.9, "O": -1.48}, "charges_of_unlike_sites_e": {"O1": -1.47, "O2": -1.48, "O3": -1.48, "O4": -1.49, "O5": -1.47, "O6": -1.47, "O7": -1.47, "O8": -1.49, "O9": -1.49, "O10": -1.47, "O11": -1.48, "O12": -1.49, "O13": -1.49, "O14": -1.47, "O15": -1.48, "O16": -1.49, "O17": -1.49, "O18": -1.44, "O19": -1.46, "O20": -1.53, "O21": -1.5, "O22": -1.44, "O23": -1.47, "O24": -1.49}, "mean_basin_volumes_Å3": {"Mn": 7.7, "Fe": 7.5, "Cr": 8.8, "P": 2.8, "O": 14.7}}, "structure": {"cell": {"a": 8.241, "b": 8.297, "c": 8.349, "alpha": 61.59, "beta": 62.23, "gamma": 62.16}, "sites": [["Mn", "1a", 0, 0, 0], ["Fe", "1a", 0.2123, 0.2071, 0.2088], ["Fe", "1a", 0.5083, 0.4991, 0.5001], ["Fe", "1a", 0.7114, 0.7095, 0.7081], ["Cr", "1a", 0.3592, 0.3538, 0.3559], ["Cr", "1a", 0.8604, 0.8525, 0.8529], ["P", "1a", 0.1102, 0.4013, 0.8066], ["P", "1a", 0.3096, 0.9014, 0.6015], ["P", "1a", 0.4048, 0.8066, 0.1037], ["P", "1a", 0.6105, 0.3057, 0.9069], ["P", "1a", 0.8063, 0.1038, 0.4069], ["P", "1a", 0.9111, 0.6051, 0.3055], ["O", "1a", 0.0369, 0.2424, 0.8523], ["O", "1a", 0.1049, 0.9116, 0.7484], ["O", "1a", 0.1154, 0.4514, 0.2893], ["O", "1a", 0.1875, 0.3591, 0.9592], ["O", "1a", 0.2471, 0.8513, 0.0293], ["O", "1a", 0.2607, 0.4179, 0.6021], ["O", "1a", 0.2973, 0.1074, 0.4489], ["O", "1a", 0.3622, 0.9613, 0.1773], ["O", "1a", 0.3627, 0.7476, 0.5218], ["O", "1a", 0.4188, 0.6015, 0.2581], ["O", "1a", 0.4572, 0.2888, 0.1094], ["O", "1a", 0.4615, 0.8574, 0.6826], ["O", "1a", 0.5394, 0.3489, 0.7493], ["O", "1a", 0.6014, 0.2601, 0.4246], ["O", "1a", 0.6093, 0.7928, 0.9509], ["O", "1a", 0.686, 0.4599, 0.8656], ["O", "1a", 0.7562, 0.5334, 0.3396], ["O", "1a", 0.7682, 0.1009, 0.9187], ["O", "1a", 0.7944, 0.9494, 0.6125], ["O", "1a", 0.8401, 0.0291, 0.2593], ["O", "1a", 0.866, 0.6728, 0.4645], ["O", "1a", 0.9261, 0.7642, 0.1009], ["O", "1a", 0.9541, 0.605, 0.7943], ["O", "1a", 0.9636, 0.1793, 0.361]], "relaxed_in": "r²SCAN+U (U = 1.7 eV on Mn, 2.5 eV on Fe and 1 eV on Cr)", "starting_structure": "a calculated one from the Materials Project"}, "ground_state": {"method": "r²SCAN+U", "program": "our DFT code", "energy_above_hull_meV_per_atom": 55, "magnetic_order": "ferrimagnetic"}, "notes_on_the_results": {"notes": ["The remaining notes are on the crystal's structure and ground state.", "The crystal's relaxation began in space group R3 with 36 atoms in the primitive cell, and didn't keep that symmetry."]}, "run_times": {"this_property": ["Our DFT code, r²SCAN+U single point with Bader charges (36 atoms, 120 k-points, spin-polarised): 4.2 min on 16 vCPUs (AMD EPYC)."]}}